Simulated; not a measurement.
{"formula": "ZrTiPd4", "space_group": "Cmcm", "property": "electric field gradients and quadrupole couplings", "method": {"name": "r²SCAN", "program": "our DFT code", "known_error": "In our tests on 74 crystals, 83 quadrupole couplings of various elements lay typically 10% from the measured ones, and within 25% four times in five, though small ones can be far off."}, "notes": ["The gradients are for atoms at rest. Vzz is the tensor's principal value of largest size. A coupling is the size of eQVzz/h, for the isotope's tabulated quadrupole moment Q (Stone, IAEA, INDC(NDS)-0833, 2021). A site's number counts its element's sites in the structure's order."], "caution": "Some of these results are doubtful; see the notes after them.", "structure": {"cell": {"a": 3.992, "b": 12.23, "c": 7.871}, "sites": [["Zr", "4c", 0, 0.1786, 0.25], ["Ti", "4c", 0, 0.4784, 0.25], ["Pd", "4a", 0, 0, 0], ["Pd", "4c", 0, 0.8386, 0.25], ["Pd", "8f", 0, 0.3401, 0.5094]], "relaxed_in": "r²SCAN", "starting_structure": "a calculated one from the Alexandria database"}, "values": {"sites": {"Zr": {"Vzz_1e21_V_per_m2": 3.26, "asymmetry": 0.03, "isotope": "91Zr", "quadrupole_coupling_size_MHz": 13.9, "highest_NQR_line_MHz": 4.16}, "Ti": {"Vzz_1e21_V_per_m2": -1.96, "asymmetry": 0.35, "Vzz_axis": "along c", "isotope": "49Ti", "quadrupole_coupling_size_MHz": 11.7, "highest_NQR_line_MHz": 2.48}, "Pd1": {"Vzz_1e21_V_per_m2": -3.72, "asymmetry": 0.62, "isotope": "105Pd", "quadrupole_coupling_size_MHz": 59.4, "highest_NQR_line_MHz": 16.7}, "Pd2": {"Vzz_1e21_V_per_m2": -11.0, "asymmetry": 0.56, "isotope": "105Pd", "quadrupole_coupling_size_MHz": 175, "highest_NQR_line_MHz": 49.9}, "Pd3": {"Vzz_1e21_V_per_m2": 2.93, "asymmetry": 0.02, "isotope": "105Pd", "quadrupole_coupling_size_MHz": 46.7, "highest_NQR_line_MHz": 14.0}}}, "ground_state": {"method": "r²SCAN", "program": "our DFT code", "energy_above_hull_meV_per_atom": 94, "magnetic_order": "none"}, "notes_on_the_results": {"notes": ["The gradient at Pd1, Pd2 and Pd3 is what is left of large parts that cancel. In our repeats of gradients over 0.3 × 10²¹ V/m² that passed our other checks, our DFT code's and VASP's sizes differed by over a quarter at 3 of 36 sites of Pd and 12 of 55 of Pt.", "At Zr, Pd1, Pd2 and Pd3, a coarser mesh of k-points may change the gradient by up to a quarter, or by 0.04 × 10²¹ V/m² where it is small."]}, "run_times": {"this_property": ["Our DFT code, r²SCAN single point with electric field gradients, 2 runs (12 atoms): 14 s (540 k-points) and 20 s (1,120 k-points) on 16 vCPUs (Intel Xeon)."]}}